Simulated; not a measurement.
{"formula": "ThICl", "space_group": "P2_1/m", "property": "one free layer's structure and bands, and the energy to peel it off the crystal", "method": {"name": "r²SCAN+rVV10", "program": "dft", "known_error": "In our tests its exfoliation energies lay within the wide scatter of measurements for three crystals and 35% under the one measurement for a fourth, and of gapless layers only graphene has been compared, whose work function it put 0.3 eV too low."}, "notes": ["The layer's values leave out spin–orbit coupling.", "The shortest contact between the crystal's layers is I–Cl.", "The layer was relaxed with about 14 Å of vacuum between its images, keeping its symmetry, and wasn't tested for distortions or unstable vibrations. Its cell is converged to about 0.3% by its stress, with any steps made between relaxations in fixed cells.", "The space group and the ground state are the bulk crystal's, as are the sizes of the errors in the later notes, though their warnings about the method hold for the layer too."], "caution": "Some of these results are doubtful; see the notes after them.", "structure": {"free_layer": {"layer_group_in_its_standard_setting": "p2_1/m11", "cell": {"a": 3.765, "b": 6.405, "gamma": 90.0}, "columns": ["element", "x", "y", "height_Å"], "atoms": [["Th", 0.75, 0.2448, -0.002], ["Th", 0.25, 0.7552, 0.002], ["I", 0.25, 0.4145, -2.37], ["I", 0.75, 0.5855, 2.37], ["Cl", 0.75, 0.9142, -1.964], ["Cl", 0.25, 0.0858, 1.964]], "relaxed_in": "r²SCAN+rVV10"}, "bulk_crystal": {"cell": {"a": 6.405, "b": 3.765, "c": 7.933, "beta": 95}, "sites": [["Th", "2e", 0.2444, 0.25, 0.5007], ["I", "2e", 0.6192, 0.25, 0.7987], ["Cl", "2e", 0.8881, 0.25, 0.2509]], "relaxed_in": "r²SCAN+rVV10", "starting_structure": "a calculated one from the Alexandria database"}}, "values": {"exfoliation_energy_meV_per_Å2": 13.9, "exfoliation_energy_meV_per_atom": 56, "exfoliation_energy_from_a_better_stacking_meV_per_Å2": 16.3, "layer_band_gap_eV": 0.0, "layer_states_at_fermi_level_per_eV_per_atom": 0.46, "layer_work_function_eV": 4.47, "layer_magnetic_order": "none", "layer_thickness_between_outermost_nuclei_Å": 4.74, "layer_strain_when_freed_percent": 0.0, "layer_spacing_in_the_crystal_Å": 7.9, "shortest_contact_between_layers_Å": 3.84}, "ground_state": {"method": "r²SCAN+rVV10", "program": "dft", "energy_above_hull_meV_per_atom": 41, "magnetic_order": "none"}, "notes_on_the_results": {"notes": ["By an estimate from runs of rigid layers, the crystal would gain 2.4 meV/Å² by sliding its layers to another stacking."]}, "run_times": {"this_property": ["r²SCAN+rVV10 single point, 8 runs (6 atoms): from 22 s to 65 s (both of those: 1,215 k-points) on 16 vCPUs, summing to 5.5 min.", "r²SCAN+rVV10 single point, 2 runs (6 atoms, 135 k-points, cell with vacuum): 38 to 40 s each on 4 vCPUs (Intel Xeon).", "r²SCAN+rVV10 relaxation in a fixed cell, 3 runs (6 atoms, 135 k-points, cell with vacuum, 4 steps): 13 to 24 s each on 16 vCPUs (Intel Xeon), summing to 54 s.", "r²SCAN+rVV10 single point with band energies (6 atoms, 135 k-points, bands at 164 k-points, cell with vacuum): 19 s on 16 vCPUs (Intel Xeon).", "Together these used 1.9 vCPU-hours."]}}